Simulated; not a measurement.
{"formula": "Ag4Zn2Ga5", "space_group": "C2/m", "property": "Bader charges", "method": {"name": "r²SCAN, with Bader's analysis of the density", "program": "our DFT code", "known_error": "In our tests on over 100 crystals, our DFT code's and VASP's mean charges of an element differed by 0.01 e in the median, and by about 0.3 e at most, in perchlorates, where our DFT code's match a calculation with all the electrons."}, "notes": ["A Bader charge is not an oxidation state: in a salt it's usually smaller, and in an alloy it also counts how the atoms share the space.", "Our own script averages the atoms' charges, and gives any maximum of the density on a bond between two like atoms of a non-metal or metalloid to those atoms.", "Electrons between the atoms, as in an electride, count as an atom's unless the density has a maximum there."], "values": {"mean_charges_e": {"Ag": -0.17, "Zn": 0.17, "Ga": 0.07}, "mean_basin_volumes_Å3": {"Ag": 17.8, "Zn": 14.5, "Ga": 16.6}}, "structure": {"cell": {"a": 19.579, "b": 2.947, "c": 6.511, "beta": 102.54}, "sites": [["Ag", "4i", 0.1813, 0, 0.4498], ["Ag", "4i", 0.4536, 0, 0.6369], ["Zn", "4i", 0.0864, 0, 0.7224], ["Ga", "2a", 0, 0, 0], ["Ga", "4i", 0.2779, 0, 0.1847], ["Ga", "4i", 0.3666, 0, 0.9187]], "relaxed_in": "r²SCAN", "starting_structure": "a calculated one from the Alexandria database"}, "ground_state": {"method": "r²SCAN", "program": "our DFT code", "energy_above_hull_meV_per_atom": 69, "magnetic_order": "none"}, "run_times": {"this_property": ["Our DFT code, r²SCAN single point with Bader charges (11 atoms, 480 k-points): 28 s on 16 vCPUs (Intel Xeon)."]}}